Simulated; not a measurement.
{"formula": "RhGe", "space_group": "Pnma", "property": "relaxed structure and ground state", "method": {"name": "BEEF-vdW", "program": "VASP 6.6.1", "in_general": "The crystal is relaxed with density functional theory in VASP, a plane-wave PAW code, using BEEF-vdW, a nonlocal van der Waals functional that was trained on molecules, solids and surfaces, with spin. DFT starts from a learned potential's guess (PET-MAD or PET-OMat) where that lies near the starting structure, and from the starting structure too where the guess goes far. A few collinear magnetic orders are tried wherever a moment survives, and the relaxation keeps the starting symmetry unless such an order lowers it. All this is at 0 K, for perfectly ordered crystals, without zero-point energy, spin–orbit coupling or a Hubbard U. VASP gives the energies, forces and stresses, and our own optimiser moves the atoms and the cell, with the stress corrected for the finite cutoff."}, "values": {"volume_Å3_per_atom": 15.68, "density_g_per_cm3": 9.29, "formation_energy_eV_per_atom": -0.5, "band_gap_eV": 0.0, "magnetic_order": "none"}, "structure": {"cell": {"a": 5.751, "b": 3.333, "c": 6.545}, "sites": [["Rh", "4c", 0.0048, 0.25, 0.2031], ["Ge", "4c", 0.1926, 0.25, 0.5638]], "relaxed_in": "BEEF-vdW", "starting_structure": "a measured one from the Crystallography Open Database", "before_relaxation": {"space_group": "Pnma", "cell": {"a": 5.7, "b": 3.25, "c": 6.48}, "sites": [["Rh", "4c", 0.007, 0.25, 0.202], ["Ge", "4c", 0.191, 0.25, 0.564]]}}, "measured": ["Measured at an unlisted temperature: a = 5.700 Å, b = 3.250 Å and c = 6.480 Å (Wyckoff, Crystal Structures, volume 1, 1963; COD 9008941). The relaxed volume is 4.5% larger. In the measured cell, the relaxed fractional coordinates put every atom within 0.02 Å of its measured place."], "notes_on_the_results": {"notes": ["Relaxed RhGe: space group Pnma, 8 atoms in the primitive cell, 15.68 Å³ per atom, 9.29 g/cm³", "Neighbours: Rh has 6 Ge at 2.51 to 2.60 Å and 4 Rh (2 at 2.94 and 2 at 3.14 Å). Ge has 6 Rh at 2.51 to 2.60 Å and 2 Ge at 2.90 Å.", "Formation energy: −0.500 eV per atom, from fcc Rh (space group Fm-3m) and Ge (space group Fd-3m).", "Magnetism: no moments. No lower state came from starting with parallel spins.", "Band gap (BEEF-vdW): none, so it is a metal. The density of states at the Fermi level, averaged over about 0.1 eV, is 0.51 per eV per atom."]}, "run_times": {"this_calculation": ["VASP, BEEF-vdW single point, 4 runs (8 atoms): from 40 s (200 k-points, light settings) to 3.4 min (360 k-points) on 16 vCPUs, summing to 6.9 min.", "The learned potential PET-OMat, finite-difference Hessian to precondition DFT's relaxation, 2 runs (8 atoms): 9 to 12 s each on 4 vCPUs (AMD EPYC).", "VASP, BEEF-vdW relaxation, 2 runs (8 atoms): 3.5 min (168 k-points, 5 steps) and 6.5 min (360 k-points, 3 steps) on 16 vCPUs.", "VASP, BEEF-vdW single point with band energies (8 atoms, 360 k-points, bands at 186 k-points): 7.0 min on 16 vCPUs (AMD EPYC).", "Together these used 6.4 vCPU-hours."]}}